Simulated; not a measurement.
{"formula": "RbTiSn2Cl8", "space_group": "P-1", "property": "orbital make-up of the electronic states", "method": {"name": "r²SCAN+U+rVV10 (U = 1.4 eV on Ti), with Löwdin's projections of the states", "program": "our DFT code", "known_error": "In our tests on eleven compounds of Cr to Ni, VASP's U, which acts on other orbitals than our DFT code's, gave the d states 1 to 9 points more of the valence edge, in one made the lowest empty state another band's, and moved the d states' centre up by up to 0.4 eV and the anion's p down by up to 0.6 in the five where those were compared, while another choice of orbitals often changes a share by 10 to 60% of itself."}, "notes": ["Our DFT code projects the states on free atoms' orbitals, made orthogonal by Löwdin's method, and our own script averages over energy, so counts and shares are approximate.", "A shell's centre is the mean energy of the middle 80% of its filled states, over all its element's atoms, and its marks are the means around their 10% and 90% points. Its count includes its share of the bonds, so a formally empty shell has one too.", "Energies are from the valence-band top, and states are counted down to −17 eV. A shell may have gaps between its marks, so its centre is a mean and needn't be a level. Weight in a distant band can pull a mark far out, and the centre too.", "The U lowers the filled states of the shell that it acts on and raises the empty ones, so these figures depend on its size.", "The shares of the highest filled and the lowest empty state are means over any states that are degenerate with them. Those within 0.3 eV can differ, since a flatter band nearby can outweigh that state.", "The rest of the states lies in shells that aren't named, such as most elements' outer s, or in no orbital, as between the atoms. Most metals' empty p shells aren't projected on, so their neighbours' counts and shares take in part of that weight.", "These states are calculated without spin–orbit coupling, which would split Rb 4p and Sn 5p.", "The remaining notes are on the crystal's structure and ground state.", "In our tests on five chlorides and bromides, the gap in r²SCAN with a U was up to 1.5 eV too narrow.", "r²SCAN+U+rVV10 can choose the wrong magnetic order, or give one to a crystal that really has none.", "A U can give moments to a compound with one d electron that really has none, as it does the metal SrVO₃, and VO₂, whose ions really pair."], "caution": "The crystal's structure or ground state is in some doubt; see the notes after the results.", "values": {"filled_shells": {"Rb 4p": {"electrons_per_atom": 6.0, "centre_eV": -10.19, "lower_mark_eV": -10.2, "upper_mark_eV": -10.1}, "Ti 3d": {"electrons_per_atom": 2.4, "centre_eV": -2.55, "lower_mark_eV": null, "upper_mark_eV": -0.1}, "Sn 5s": {"electrons_per_atom": 1.9, "centre_eV": -5.18, "lower_mark_eV": -8.1, "upper_mark_eV": -1.2}, "Sn 5p": {"electrons_per_atom": 1.3, "centre_eV": null, "lower_mark_eV": null, "upper_mark_eV": -1.8}, "Cl 3p": {"electrons_per_atom": 5.5, "centre_eV": -3.14, "lower_mark_eV": -4.8, "upper_mark_eV": -1.8}}, "shares_within_0.3_eV_of_the_valence_band_top_percent": {"Ti 3d": 71, "Cl 3p": 22, "Sn 5p": 3, "Sn 5s": 3, "the rest": 1}, "shares_within_0.3_eV_of_the_conduction_band_bottom_percent": {"Ti 3d": 85, "Cl 3p": 11, "Sn 5p": 2, "the rest": 2}, "shares_of_the_highest_filled_state_percent": {"Ti 3d": 63, "Cl 3p": 29, "Sn 5s": 5, "Sn 5p": 2, "the rest": 1}, "shares_of_the_lowest_empty_state_percent": {"Ti 3d": 86, "Cl 3p": 9, "Sn 5p": 2, "the rest": 4}, "other_spins_edge_below_the_valence_band_top_eV": 0.89, "other_spins_edge_above_the_conduction_band_bottom_eV": 0.45, "top_and_bottom_have_opposite_spins": false}, "structure": {"cell": {"a": 6.493, "b": 6.519, "c": 8.384, "alpha": 69.83, "beta": 86.14, "gamma": 86.1}, "sites": [["Rb", "1a", 0, 0, 0], ["Ti", "1b", 0, 0, 0.5], ["Sn", "2i", 0.48, 0.3547, 0.2689], ["Cl", "2i", 0.0814, 0.3154, 0.2322], ["Cl", "2i", 0.2009, 0.7574, 0.3927], ["Cl", "2i", 0.2996, 0.0791, 0.6275], ["Cl", "2i", 0.4645, 0.7502, 0.0057]], "relaxed_in": "r²SCAN+U+rVV10 (U = 1.4 eV on Ti)", "starting_structure": "a calculated one from the Alexandria database"}, "ground_state": {"method": "r²SCAN+U+rVV10", "program": "our DFT code", "energy_above_hull_meV_per_atom": 29, "magnetic_order": "ferromagnetic", "kind_of_order_is_decided_in_this_method": false}, "notes_on_the_results": {"notes": ["Part of Sn 5p lies far down, among the s bands, which pull its lower mark down to −15.6 eV, and can pull its centre too, which comes out at −5.37 eV, so neither is given as a value.", "Part of Ti 3d lies far down, among the s bands, which pull its lower mark down to −7.5 eV, so that isn't given as a value.", "The highest energy at which Rb 4p holds most of the states is −10.10 eV, and the next band begins 2.60 eV above that.", "The remaining notes are on the crystal's structure and ground state.", "The crystal's relaxation moved far from the starting structure.", "The magnetic order is undecided, since the lowest states are too close to rank with confidence.", "The electrons with a U may settle in several states, and this is the lowest that a search found in this cell."]}, "run_times": {"this_property": ["Our DFT code, r²SCAN+U+rVV10 single point with density of states (12 atoms, 4×4×4 k-mesh, 567-point k-mesh for the density of states, spin-polarised): 2.3 min on 16 vCPUs (Intel Xeon)."]}}